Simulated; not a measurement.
{"formula": "KSi", "space_group": "P-43n", "property": "spin–orbit splittings at the band edges", "method": {"name": "r²SCAN with spin–orbit coupling", "program": "dft", "known_error": "In our tests on 11 semiconductors with no atom heavier than tellurium, r²SCAN's split-off energies were typically 5% under the measured ones (in Carrier and Wei, arXiv:cond-mat/0403409), while its gaps are usually too narrow, and its spin splittings have had only one test against measurement (Sakano et al., arXiv:1205.3005)."}, "notes": ["The bands, and so the gap, were made self-consistent with spin–orbit coupling, with no atom moved.", "The remaining notes are on the crystal's structure and ground state.", "The gap in r²SCAN is typically 20 to 30% too narrow, by our tests."], "values": {"r²SCAN_gap_without_the_coupling_eV": 1.6, "r²SCAN_gap_with_the_coupling_eV": 1.6, "valence_top_at": "M", "conduction_bottom_at": "X", "valence_spin_splitting_meV": 0, "valence_spin_splitting_coefficient_α_eV_Å": "under 0.05", "conduction_spin_splitting_meV": 0}, "structure": {"cell": {"a": 12.621}, "sites": [["K", "8e", 0.1663, 0.1663, 0.1663], ["K", "24i", 0.0658, 0.1407, 0.6634], ["Si", "8e", 0.4324, 0.4324, 0.4324], ["Si", "24i", 0.0623, 0.4269, 0.6831]], "relaxed_in": "r²SCAN", "starting_structure": "a measured one from the Crystallography Open Database"}, "ground_state": {"method": "r²SCAN", "program": "dft", "energy_above_hull_meV_per_atom": 0, "magnetic_order": "none"}, "notes_on_the_results": {"notes": ["Without the coupling, neither edge is a threefold level that lies clear of the other bands, so no split-off energy is given.", "Spins at the valence edge: the band's two branches lie within 1 meV of each other. Near M they have no splitting that is linear in k, or one with a coefficient under 0.05 eV Å.", "Spins at the conduction edge: the band's two branches lie within 1 meV of each other. At X the level is fourfold, or nearly, so no one linear coefficient describes it."]}, "run_times": {"this_property": ["r²SCAN+SOC single point with band energies (64 atoms, 2×2×2 k-mesh, with a search for the band edges over many further k-points): 8.6 min on 16 vCPUs (AMD EPYC)."]}}